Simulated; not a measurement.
{"formula": "C12H9Ag3As2N2O12", "space_group": "P-1", "property": "spin–orbit splittings at the band edges", "method": {"name": "r²SCAN with spin–orbit coupling", "program": "dft", "known_error": "In our tests on 11 semiconductors with no atom heavier than tellurium, r²SCAN's split-off energies were typically 5% under the measured ones (in Carrier and Wei, arXiv:cond-mat/0403409), while its gaps are usually too narrow, and its spin splittings have had only one test against measurement (Sakano et al., arXiv:1205.3005)."}, "notes": ["The bands, and so the gap, were made self-consistent with spin–orbit coupling, with no atom moved.", "The crystal has an inversion, which with time reversal keeps every level twofold, so no band's spins are split.", "Coordinates of k are in the reciprocal axes of the conventional cell.", "The remaining notes are on the crystal's structure and ground state.", "r²SCAN+rVV10 puts Cu's and Ag's filled d levels too high, so such a compound's gap is typically 0.6 to 1.1 eV too narrow, and can close."], "values": {"r²SCAN_gap_without_the_coupling_eV": 1.04, "r²SCAN_gap_with_the_coupling_eV": 1.02, "valence_top_at": "near k = (0.06, 0.29, 0.31)", "conduction_bottom_at": "near k = (0.37, 0.38, 0.58)", "valence_spin_splitting_meV": 0, "valence_spin_splitting_coefficient_α_eV_Å": 0, "conduction_spin_splitting_meV": 0, "conduction_spin_splitting_coefficient_α_eV_Å": 0}, "structure": {"cell": {"a": 6.477, "b": 8.326, "c": 17.148, "alpha": 78.27, "beta": 88.13, "gamma": 79.66}, "sites": [["Ag", "2i", 0.0265, 0.2231, 0.4925], ["Ag", "2i", 0.237, 0.4895, 0.5964], ["Ag", "2i", 0.3299, 0.9179, 0.4412], ["C", "2i", 0.2151, 0.3804, 0.1711], ["C", "2i", 0.2197, 0.3958, 0.2507], ["C", "2i", 0.2156, 0.5193, 0.1078], ["C", "2i", 0.2283, 0.5499, 0.2669], ["C", "2i", 0.2228, 0.6742, 0.1268], ["C", "2i", 0.231, 0.689, 0.2051], ["C", "2i", 0.262, 0.9226, 0.7361], ["C", "2i", 0.2672, 0.0793, 0.7495], ["C", "2i", 0.2792, 0.1011, 0.8279], ["C", "2i", 0.2732, 0.7858, 0.8001], ["C", "2i", 0.2858, 0.8069, 0.8772], ["C", "2i", 0.287, 0.9652, 0.8932], ["As", "2i", 0.2303, 0.8839, 0.6315], ["As", "2i", 0.2416, 0.5851, 0.3729], ["O", "2i", 0.0013, 0.6722, 0.3996], ["O", "2i", 0.0255, 0.1187, 0.3846], ["O", "2i", 0.2075, 0.2042, 0.0837], ["O", "2i", 0.2118, 0.5117, 0.0314], ["O", "2i", 0.2328, 0.0977, 0.2098], ["O", "2i", 0.2685, 0.3821, 0.7836], ["O", "2i", 0.289, 0.286, 0.9108], ["O", "2i", 0.2956, 0.9774, 0.9689], ["O", "2i", 0.298, 0.3931, 0.4381], ["O", "2i", 0.3258, 0.0257, 0.562], ["O", "2i", 0.3699, 0.6907, 0.6316], ["O", "2i", 0.4252, 0.6984, 0.3798], ["N", "2i", 0.2185, 0.2178, 0.1548], ["N", "2i", 0.2789, 0.2658, 0.8407], ["H", "2i", 0.2145, 0.2867, 0.2973], ["H", "2i", 0.2048, 0.3955, 0.0286], ["H", "2i", 0.2249, 0.7802, 0.0783], ["H", "2i", 0.2399, 0.8095, 0.2186], ["H", "2i", 0.2619, 0.1857, 0.7009], ["H", "2i", 0.2732, 0.6621, 0.7888], ["H", "2i", 0.293, 0.7029, 0.9272], ["H", "2i", 0.2977, 0.0949, 0.9702], ["H", "2i", 0.4365, 0.3344, 0.4174]], "relaxed_in": "r²SCAN+rVV10", "starting_structure": "a measured one from the Crystallography Open Database"}, "ground_state": {"method": "r²SCAN+rVV10", "program": "dft", "energy_above_hull_meV_per_atom": 417, "magnetic_order": "none"}, "notes_on_the_results": {"notes": ["Without the coupling, neither edge is a threefold level that lies clear of the other bands, so no split-off energy is given."]}, "run_times": {"this_property": ["r²SCAN single point, 2 runs (80 atoms): 15 s (12 k-points) and 22 s (48 k-points) on 16 vCPUs.", "r²SCAN single point with band energies, 3 runs (80 atoms, 12 k-points): from 16 s (bands at 30 k-points) to 53 s (bands at 56 k-points) on 16 vCPUs, summing to 92 s.", "r²SCAN+SOC single point with band energies (80 atoms, 12 k-points, with a search for the band edges over many further k-points): 73 s on 16 vCPUs (Intel Xeon).", "Together these used 54 vCPU-minutes."]}}